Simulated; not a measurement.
{"formula": "NdMgPt", "space_group": "P-62m", "property": "surface energy and work function", "of": {"face": "(1 1 -2 0)", "terminations": ["half a plane of Mg, with 2 Mg at 1.07 Å beneath it as cut", "half a plane of Mg, with 2 Nd at 0.25 Å beneath it as cut"]}, "method": {"name": "r²SCAN on a slab", "program": "our DFT code", "known_error": "In our r²SCAN tests, work functions were 0.2 eV too low on average and up to 0.7 (37 faces of 16 crystals), and five elements' mean surface energies within 21% of measurement; compounds' are untested."}, "notes": ["The surface stress is rough: in our test on one face of a metal, it went from 0.8 to 1.9 N/m with the mesh and the thickness.", "The cut leaves half of one plane on each side, and a face that ends in a whole plane can have very different values.", "The cut breaks 20.4 Nd–Mg (3.34 to 3.40 Å), 9.3 Nd–Pt (3.07 to 3.12 Å), 7.4 Mg–Pt (2.74 to 2.94 Å) and 1.9 Mg–Mg (3.12 Å) bonds per nm², for the two new faces together.", "The slab's two sides differ, so its energy and stress are their means, and any pair of numbers is in the order of the terminations.", "The slab is bare and stoichiometric. A learned potential (PET-OMat) chose its cut and starting positions, from which r²SCAN relaxed it, with its middle held. A reconstruction may have been missed, and no other thickness was tried.", "The values leave out spin–orbit coupling.", "The remaining notes are on the crystal's structure and ground state.", "Nd is calculated as trivalent, with its 4f electrons held in the core, so their moment and levels are left out. Its PAW file is pslibrary's, regenerated with an added f projector that was set by agreement with VASP.", "The ground state's values with spin–orbit coupling are our DFT code's without it, plus the changes that VASP finds in r²SCAN, since our DFT code can't add it with our PAW files that hold 4f electrons in the core."], "structure": {"cell": {"a": 7.552, "c": 4.114}, "sites": [["Nd", "3f", 0.413, 0, 0], ["Mg", "3g", 0.7612, 0, 0.5], ["Pt", "1a", 0, 0, 0], ["Pt", "2d", "1/3", "2/3", 0.5]], "relaxed_in": "r²SCAN", "starting_structure": "a measured one from the Crystallography Open Database", "slab": {"atoms": 54, "thickness_A": 11.3, "surface_cell": {"a": 4.11, "b": 26.16, "gamma": 90.0}}}, "values": {"mean_surface_energy_J_per_m2": 1.07, "work_function_eV": [3.32, 2.76], "mean_tensile_surface_stress_averaged_over_directions_N_per_m": 1.3, "outer_atoms_move_out_from_slab_middle_A": [{"Mg": -0.18}, {"Mg": -0.06}]}, "ground_state": {"method": "r²SCAN", "program": "our DFT code", "energy_above_hull_meV_per_atom": 0, "magnetic_order_without_4f_moments": "none"}, "notes_on_the_results": {"notes": ["Another cut of this face gives 1.01 J/m², as the mean of its two sides."]}, "run_times": {"this_property": ["The learned potential PET-OMat, first guess at the structure, which DFT may not use (9 atoms): 13 s on 4 vCPUs (Intel Xeon).", "The learned potential PET-OMat, screening and relaxations of candidate slabs, 3 runs (at most 112 atoms): from 19 s (1 face) to 3.7 min (10 faces) on 16 vCPUs (AMD EPYC), summing to 4.6 min.", "Our DFT code, r²SCAN relaxation in a fixed cell, 4 runs (cell with vacuum): from 22 s (27 atoms, 25 k-points, 4 steps) to 3.6 min (54 atoms, 18 k-points, 6 steps) on 16 vCPUs (AMD EPYC), summing to 5.2 min.", "Our DFT code, r²SCAN single point, 5 runs: from 32 s (27 atoms, 64 k-points, cell with vacuum) to 3.6 min (54 atoms, 42 k-points, cell with vacuum) on 16 vCPUs (AMD EPYC), summing to 7.1 min.", "Our DFT code, r²SCAN single point, 3 runs (9 atoms): from 34 s (1,024 k-points) to 1.9 min (1,260 k-points) on 4 vCPUs (AMD EPYC), summing to 4.2 min.", "Together these used 4.8 vCPU-hours.", "These runs were for 4 cuts of its faces together."]}}